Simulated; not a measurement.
{"formula": "Ba5Ga6O14", "space_group": "Cmc2_1", "property": "Raman spectrum", "method": {"name": "harmonic modes at Γ, from force constants, Born charges and Raman tensors by perturbation theory in r²SCAN, with Placzek's formula for a powder's areas at 532 nm and 300 K, off resonance", "program": "The DFT code, with our own scripts for the modes, their symmetries and their areas", "known_error": "In our tests on 40 insulators, half of 110 measured Raman lines were met within 1.4%, and nine in ten within 7%; the line of largest area was the one that is measured strongest in 8 of 10 crystals (whose spectra we took from memory), and no efficiency was set against a measured one."}, "notes": ["Strongest means of largest area. Widths aren't calculated, and a narrow line may stand taller.", "Only a few kinds of bond are examined in naming a mode's motion, so it may also stretch others.", "Stability away from Γ wasn't calculated.", "The remaining notes are on the crystal's structure and ground state.", "The gap in r²SCAN is typically 20 to 30% too narrow, by our tests."], "caution": "Some of these results are doubtful; see the notes after them.", "structure": {"cell": {"a": 12.083, "b": 11.72, "c": 11.445}, "sites": [["Ba", "4a", 0, 0.0113, 0], ["Ba", "8b", 0.1433, 0.3345, 0.0407], ["Ba", "8b", 0.1539, 0.3652, 0.4706], ["Ga", "4a", 0, 0.1987, 0.2796], ["Ga", "4a", 0, 0.4922, 0.7584], ["Ga", "8b", 0.1364, 0.1545, 0.7362], ["Ga", "8b", 0.2413, 0.0959, 0.2573], ["O", "4a", 0, 0.1615, 0.6653], ["O", "4a", 0, 0.1936, 0.1234], ["O", "4a", 0, 0.355, 0.3132], ["O", "4a", 0, 0.494, 0.5995], ["O", "8b", 0.128, 0.4428, 0.8367], ["O", "8b", 0.127, 0.1434, 0.3569], ["O", "8b", 0.1504, 0.151, 0.8935], ["O", "8b", 0.2056, 0.0261, 0.6616], ["O", "8b", 0.2183, 0.2764, 0.6709]], "relaxed_in": "r²SCAN", "starting_structure": "a calculated one from the Materials Project"}, "values": {"lines_allowed_by_symmetry": 147, "strongest_line_cm-1": 259, "strongest_line_percent_of_area": 5, "strongest_line_efficiency_1e-9_per_cm_per_sr": 15, "total_efficiency_1e-9_per_cm_per_sr": 270, "lines": [{"frequency_cm-1": 3, "symmetry": "A2", "area_percent_of_strongest": null, "kinetic_energy_and_motion": "Ba 62%, Ga 25%"}, {"frequency_cm-1": 48, "symmetry": "B1", "area_percent_of_strongest": null, "kinetic_energy_and_motion": "Ba 91%"}, {"frequency_cm-1": 51, "symmetry": "A2", "area_percent_of_strongest": 5, "kinetic_energy_and_motion": "Ba 86%"}, {"frequency_cm-1": 53, "symmetry": "A1", "area_percent_of_strongest": 28, "kinetic_energy_and_motion": "Ba 79%"}, {"frequency_cm-1": 63, "symmetry": "A1", "area_percent_of_strongest": 54, "kinetic_energy_and_motion": "Ga 47%, Ba 30%, O 23%"}, {"frequency_cm-1": 64, "symmetry": "B2", "area_percent_of_strongest": 3, "kinetic_energy_and_motion": "Ba 43%, Ga 35%, O 21%"}, {"frequency_cm-1": 67, "symmetry": "A2", "area_percent_of_strongest": "<1", "kinetic_energy_and_motion": "Ba 85%"}, {"frequency_cm-1": 67, "symmetry": "B1", "area_percent_of_strongest": 2, "kinetic_energy_and_motion": "Ba 75%, Ga 17%"}, {"frequency_cm-1": 71, "symmetry": "A2", "area_percent_of_strongest": "<1", "kinetic_energy_and_motion": "Ba 75%"}, {"frequency_cm-1": 72, "symmetry": "B1", "area_percent_of_strongest": 7, "kinetic_energy_and_motion": "Ba 91%"}, {"frequency_cm-1": 72, "symmetry": "B2", "area_percent_of_strongest": 1, "kinetic_energy_and_motion": "Ba 83%"}, {"frequency_cm-1": 77, "symmetry": "A1", "area_percent_of_strongest": 18, "kinetic_energy_and_motion": "Ba 80%"}, {"frequency_cm-1": 77, "symmetry": "A2", "area_percent_of_strongest": 1, "kinetic_energy_and_motion": "Ba 58%, Ga 28%"}, {"frequency_cm-1": 81, "symmetry": "B2", "area_percent_of_strongest": 1, "kinetic_energy_and_motion": "Ba 84%"}, {"frequency_cm-1": 82, "symmetry": "A1", "area_percent_of_strongest": 2, "kinetic_energy_and_motion": "Ba 69%, Ga 18%"}, {"frequency_cm-1": 84, "symmetry": "A1", "area_percent_of_strongest": 3, "kinetic_energy_and_motion": "Ba 66%, Ga 22%"}, {"frequency_cm-1": 88, "symmetry": "B2", "area_percent_of_strongest": 2, "kinetic_energy_and_motion": "Ba 69%, O 16%, Ga 15%"}, {"frequency_cm-1": 90, "symmetry": "A2", "area_percent_of_strongest": 4, "kinetic_energy_and_motion": "Ba 69%, Ga 24%"}, {"frequency_cm-1": 92, "symmetry": "B1", "area_percent_of_strongest": "<1", "kinetic_energy_and_motion": "Ba 81%"}, {"frequency_cm-1": 96, "symmetry": "B2", "area_percent_of_strongest": "<1", "kinetic_energy_and_motion": "Ba 65%, Ga 25%"}, {"frequency_cm-1": 96, "symmetry": "B1", "area_percent_of_strongest": "<1", "kinetic_energy_and_motion": "Ba 66%, Ga 22%"}, {"frequency_cm-1": 101, "symmetry": "A2", "area_percent_of_strongest": "<1", "kinetic_energy_and_motion": "Ba 81%"}, {"frequency_cm-1": 102, "symmetry": "B1", "area_percent_of_strongest": "<1", "kinetic_energy_and_motion": "Ba 74%"}, {"frequency_cm-1": 104, "symmetry": "A1", "area_percent_of_strongest": 6, "kinetic_energy_and_motion": "Ba 84%"}, {"frequency_cm-1": 107, "symmetry": "A1", "area_percent_of_strongest": 35, "kinetic_energy_and_motion": "Ba 44%, Ga 39%, O 16%"}, {"frequency_cm-1": 113, "symmetry": "B2", "area_percent_of_strongest": 1, "kinetic_energy_and_motion": "Ba 56%, Ga 26%, O 17%"}, {"frequency_cm-1": 119, "symmetry": "B1", "area_percent_of_strongest": 22, "kinetic_energy_and_motion": "Ga 45%, Ba 43%"}, {"frequency_cm-1": 119, "symmetry": "A1", "area_percent_of_strongest": 21, "kinetic_energy_and_motion": "Ba 64%, Ga 24%"}, {"frequency_cm-1": 122, "symmetry": "A2", "area_percent_of_strongest": 4, "kinetic_energy_and_motion": "Ba 59%, Ga 29%"}, {"frequency_cm-1": 124, "symmetry": "B2", "area_percent_of_strongest": 18, "kinetic_energy_and_motion": "Ba 41%, Ga 41%, O 18%"}, {"frequency_cm-1": 128, "symmetry": "B1", "area_percent_of_strongest": 11, "kinetic_energy_and_motion": "Ga 50%, Ba 38%"}, {"frequency_cm-1": 131, "symmetry": "B2", "area_percent_of_strongest": 7, "kinetic_energy_and_motion": "Ba 76%, Ga 17%"}, {"frequency_cm-1": 132, "symmetry": "B2", "area_percent_of_strongest": 1, "kinetic_energy_and_motion": "Ba 64%, Ga 22%"}, {"frequency_cm-1": 133, "symmetry": "A2", "area_percent_of_strongest": "<1", "kinetic_energy_and_motion": "Ga 51%, Ba 39%"}, {"frequency_cm-1": 136, "symmetry": "A2", "area_percent_of_strongest": "<1", "kinetic_energy_and_motion": "O 42%, Ga 41%, Ba 17%"}, {"frequency_cm-1": 138, "symmetry": "A1", "area_percent_of_strongest": 9, "kinetic_energy_and_motion": "Ba 64%, O 19%, Ga 17%"}, {"frequency_cm-1": 146, "symmetry": "B2", "area_percent_of_strongest": "<1", "kinetic_energy_and_motion": "Ga 47%, O 28%, Ba 26%"}, {"frequency_cm-1": 147, "symmetry": "B1", "area_percent_of_strongest": "<1", "kinetic_energy_and_motion": "Ga 48%, O 31%, Ba 21%"}, {"frequency_cm-1": 148, "symmetry": "A1", "area_percent_of_strongest": 18, "kinetic_energy_and_motion": "Ba 36%, Ga 33%, O 31%"}, {"frequency_cm-1": 154, "symmetry": "B1", "area_percent_of_strongest": 12, "kinetic_energy_and_motion": "Ga 66%, O 25%"}, {"frequency_cm-1": 156, "symmetry": "A2", "area_percent_of_strongest": 2, "kinetic_energy_and_motion": "Ga 68%, O 25%"}, {"frequency_cm-1": 157, "symmetry": "B2", "area_percent_of_strongest": 1, "kinetic_energy_and_motion": "Ga 45%, O 33%, Ba 22%"}, {"frequency_cm-1": 161, "symmetry": "A1", "area_percent_of_strongest": 14, "kinetic_energy_and_motion": "Ga 47%, O 38%, Ba 16%"}, {"frequency_cm-1": 172, "symmetry": "B2", "area_percent_of_strongest": 10, "kinetic_energy_and_motion": "Ga 63%, O 32%"}, {"frequency_cm-1": 172, "symmetry": "B1", "area_percent_of_strongest": 10, "kinetic_energy_and_motion": "O 46%, Ga 45%"}, {"frequency_cm-1": 175, "symmetry": "A2", "area_percent_of_strongest": 4, "kinetic_energy_and_motion": "Ga 51%, O 46%"}, {"frequency_cm-1": 176, "symmetry": "A1", "area_percent_of_strongest": 29, "kinetic_energy_and_motion": "Ga 64%, O 23%"}, {"frequency_cm-1": 182, "symmetry": "B2", "area_percent_of_strongest": 8, "kinetic_energy_and_motion": "Ga 49%, O 36%"}, {"frequency_cm-1": 183, "symmetry": "B1", "area_percent_of_strongest": 8, "kinetic_energy_and_motion": "Ga 45%, O 32%, Ba 23%"}, {"frequency_cm-1": 183, "symmetry": "A1", "area_percent_of_strongest": 43, "kinetic_energy_and_motion": "Ga 56%, O 39%"}, {"frequency_cm-1": 186, "symmetry": "A1", "area_percent_of_strongest": 8, "kinetic_energy_and_motion": "Ga 48%, Ba 29%, O 23%"}, {"frequency_cm-1": 188, "symmetry": "A2", "area_percent_of_strongest": 6, "kinetic_energy_and_motion": "Ga 42%, O 37%, Ba 21%"}, {"frequency_cm-1": 191, "symmetry": "B1", "area_percent_of_strongest": 11, "kinetic_energy_and_motion": "Ga 47%, O 47%"}, {"frequency_cm-1": 193, "symmetry": "A2", "area_percent_of_strongest": "<1", "kinetic_energy_and_motion": "Ga 51%, O 43%"}, {"frequency_cm-1": 193, "symmetry": "B2", "area_percent_of_strongest": 5, "kinetic_energy_and_motion": "Ga 53%, O 25%, Ba 22%"}, {"frequency_cm-1": 194, "symmetry": "A1", "area_percent_of_strongest": 19, "kinetic_energy_and_motion": "Ga 59%, O 28%"}, {"frequency_cm-1": 197, "symmetry": "B2", "area_percent_of_strongest": 1, "kinetic_energy_and_motion": "Ga 50%, Ba 30%, O 21%"}, {"frequency_cm-1": 211, "symmetry": "A2", "area_percent_of_strongest": 10, "kinetic_energy_and_motion": "O 59%, Ga 34%"}, {"frequency_cm-1": 212, "symmetry": "B2", "area_percent_of_strongest": 41, "kinetic_energy_and_motion": "O 56%, Ga 35%"}, {"frequency_cm-1": 212, "symmetry": "A1", "area_percent_of_strongest": 50, "kinetic_energy_and_motion": "O 71%, Ga 16%"}, {"frequency_cm-1": 216, "symmetry": "B2", "area_percent_of_strongest": 18, "kinetic_energy_and_motion": "Ga 46%, O 44%"}, {"frequency_cm-1": 216, "symmetry": "A1", "area_percent_of_strongest": 55, "kinetic_energy_and_motion": "O 50%, Ga 43%"}, {"frequency_cm-1": 222, "symmetry": "B1", "area_percent_of_strongest": 10, "kinetic_energy_and_motion": "O 61%, Ga 34%"}, {"frequency_cm-1": 225, "symmetry": "B1", "area_percent_of_strongest": 17, "kinetic_energy_and_motion": "O 68%, Ga 30%"}, {"frequency_cm-1": 227, "symmetry": "B2", "area_percent_of_strongest": 40, "kinetic_energy_and_motion": "O 56%, Ga 36%"}, {"frequency_cm-1": 229, "symmetry": "A2", "area_percent_of_strongest": "<1", "kinetic_energy_and_motion": "O 63%, Ga 31%"}, {"frequency_cm-1": 230, "symmetry": "A1", "area_percent_of_strongest": 5, "kinetic_energy_and_motion": "Ga 46%, O 40%"}, {"frequency_cm-1": 246, "symmetry": "B1", "area_percent_of_strongest": 26, "kinetic_energy_and_motion": "O 71%, Ga 25%"}, {"frequency_cm-1": 247, "symmetry": "A2", "area_percent_of_strongest": 24, "kinetic_energy_and_motion": "O 72%, Ga 25%"}, {"frequency_cm-1": 247, "symmetry": "A1", "area_percent_of_strongest": 21, "kinetic_energy_and_motion": "O 60%, Ga 34%"}, {"frequency_cm-1": 248, "symmetry": "B2", "area_percent_of_strongest": 72, "kinetic_energy_and_motion": "O 67%, Ga 31%"}, {"frequency_cm-1": 251, "symmetry": "A2", "area_percent_of_strongest": "<1", "kinetic_energy_and_motion": "O 85%"}, {"frequency_cm-1": 253, "symmetry": "B2", "area_percent_of_strongest": 27, "kinetic_energy_and_motion": "O 83%, Ga 16%"}, {"frequency_cm-1": 259, "symmetry": "B1", "area_percent_of_strongest": 100, "kinetic_energy_and_motion": "O 81%, Ga 15%"}, {"frequency_cm-1": 260, "symmetry": "A1", "area_percent_of_strongest": 12, "kinetic_energy_and_motion": "O 84%"}, {"frequency_cm-1": 269, "symmetry": "A2", "area_percent_of_strongest": "<1", "kinetic_energy_and_motion": "O 67%, Ga 31%"}, {"frequency_cm-1": 270, "symmetry": "B1", "area_percent_of_strongest": 75, "kinetic_energy_and_motion": "O 72%, Ga 26%"}, {"frequency_cm-1": 275, "symmetry": "A1", "area_percent_of_strongest": 1, "kinetic_energy_and_motion": "O 75%, Ga 21%"}, {"frequency_cm-1": 281, "symmetry": "B2", "area_percent_of_strongest": 18, "kinetic_energy_and_motion": "O 80%, Ga 17%"}, {"frequency_cm-1": 282, "symmetry": "A2", "area_percent_of_strongest": 16, "kinetic_energy_and_motion": "O 76%, Ga 21%"}, {"frequency_cm-1": 282, "symmetry": "B1", "area_percent_of_strongest": 18, "kinetic_energy_and_motion": "O 74%, Ga 25%"}, {"frequency_cm-1": 284, "symmetry": "A1", "area_percent_of_strongest": 20, "kinetic_energy_and_motion": "O 85%"}, {"frequency_cm-1": 285, "symmetry": "B2", "area_percent_of_strongest": 11, "kinetic_energy_and_motion": "O 88%"}, {"frequency_cm-1": 293, "symmetry": "B1", "area_percent_of_strongest": 20, "kinetic_energy_and_motion": "O 86%"}, {"frequency_cm-1": 296, "symmetry": "B1", "area_percent_of_strongest": 22, "kinetic_energy_and_motion": "O 76%, Ga 21%"}, {"frequency_cm-1": 296, "symmetry": "A2", "area_percent_of_strongest": "<1", "kinetic_energy_and_motion": "O 87%"}, {"frequency_cm-1": 300, "symmetry": "B2", "area_percent_of_strongest": 3, "kinetic_energy_and_motion": "O 75%, Ga 24%"}, {"frequency_cm-1": 301, "symmetry": "A2", "area_percent_of_strongest": 7, "kinetic_energy_and_motion": "O 84%"}, {"frequency_cm-1": 314, "symmetry": "B1", "area_percent_of_strongest": 5, "kinetic_energy_and_motion": "O 80%, Ga 18%"}, {"frequency_cm-1": 316, "symmetry": "A1", "area_percent_of_strongest": 12, "kinetic_energy_and_motion": "O 79%, Ga 19%"}, {"frequency_cm-1": 327, "symmetry": "A1", "area_percent_of_strongest": 4, "kinetic_energy_and_motion": "O 69%, Ga 30%"}, {"frequency_cm-1": 331, "symmetry": "A2", "area_percent_of_strongest": 4, "kinetic_energy_and_motion": "O 75%, Ga 25%"}, {"frequency_cm-1": 338, "symmetry": "B2", "area_percent_of_strongest": 4, "kinetic_energy_and_motion": "O 73%, Ga 25%"}, {"frequency_cm-1": 352, "symmetry": "B2", "area_percent_of_strongest": 4, "kinetic_energy_and_motion": "O 57%, Ga 42%"}, {"frequency_cm-1": 354, "symmetry": "A1", "area_percent_of_strongest": 34, "kinetic_energy_and_motion": "O 72%, Ga 28%"}, {"frequency_cm-1": 380, "symmetry": "A2", "area_percent_of_strongest": 2, "kinetic_energy_and_motion": "O 79%, Ga 20%"}, {"frequency_cm-1": 388, "symmetry": "B2", "area_percent_of_strongest": 8, "kinetic_energy_and_motion": "O 93%"}, {"frequency_cm-1": 394, "symmetry": "B1", "area_percent_of_strongest": 2, "kinetic_energy_and_motion": "O 86%"}, {"frequency_cm-1": 396, "symmetry": "A1", "area_percent_of_strongest": 30, "kinetic_energy_and_motion": "O 84%, Ga 15%"}, {"frequency_cm-1": 403, "symmetry": "A1", "area_percent_of_strongest": 13, "kinetic_energy_and_motion": "O 87%"}, {"frequency_cm-1": 404, "symmetry": "B2", "area_percent_of_strongest": 2, "kinetic_energy_and_motion": "O 84%"}, {"frequency_cm-1": 424, "symmetry": "B2", "area_percent_of_strongest": 6, "kinetic_energy_and_motion": "O 83%, Ga 16%; stretches Ga–O"}, {"frequency_cm-1": 425, "symmetry": "A1", "area_percent_of_strongest": 37, "kinetic_energy_and_motion": "O 90%; stretches Ga–O"}, {"frequency_cm-1": 431, "symmetry": "A2", "area_percent_of_strongest": "<1", "kinetic_energy_and_motion": "O 89%; stretches Ga–O"}, {"frequency_cm-1": 434, "symmetry": "B1", "area_percent_of_strongest": 4, "kinetic_energy_and_motion": "O 83%, Ga 17%; stretches Ga–O"}, {"frequency_cm-1": 444, "symmetry": "A1", "area_percent_of_strongest": 11, "kinetic_energy_and_motion": "O 75%, Ga 24%; stretches Ga–O"}, {"frequency_cm-1": 451, "symmetry": "B2", "area_percent_of_strongest": "<1", "kinetic_energy_and_motion": "O 78%, Ga 22%; stretches Ga–O"}, {"frequency_cm-1": 453, "symmetry": "B1", "area_percent_of_strongest": 3, "kinetic_energy_and_motion": "O 78%, Ga 22%; stretches Ga–O"}, {"frequency_cm-1": 457, "symmetry": "A2", "area_percent_of_strongest": "<1", "kinetic_energy_and_motion": "O 82%, Ga 18%; stretches Ga–O"}, {"frequency_cm-1": 462, "symmetry": "B1", "area_percent_of_strongest": "<1", "kinetic_energy_and_motion": "O 82%, Ga 18%; stretches Ga–O"}, {"frequency_cm-1": 466, "symmetry": "A1", "area_percent_of_strongest": 30, "kinetic_energy_and_motion": "O 80%, Ga 20%; stretches Ga–O"}, {"frequency_cm-1": 466, "symmetry": "A2", "area_percent_of_strongest": "<1", "kinetic_energy_and_motion": "O 74%, Ga 26%; stretches Ga–O"}, {"frequency_cm-1": 470, "symmetry": "B2", "area_percent_of_strongest": 11, "kinetic_energy_and_motion": "O 87%; stretches Ga–O"}, {"frequency_cm-1": 477, "symmetry": "A1", "area_percent_of_strongest": 35, "kinetic_energy_and_motion": "O 74%, Ga 25%; stretches Ga–O"}, {"frequency_cm-1": 479, "symmetry": "A2", "area_percent_of_strongest": 3, "kinetic_energy_and_motion": "O 90%; stretches Ga–O"}, {"frequency_cm-1": 487, "symmetry": "B1", "area_percent_of_strongest": 26, "kinetic_energy_and_motion": "O 87%; stretches Ga–O"}, {"frequency_cm-1": 487, "symmetry": "B2", "area_percent_of_strongest": 3, "kinetic_energy_and_motion": "O 85%; stretches Ga–O"}, {"frequency_cm-1": 491, "symmetry": "A1", "area_percent_of_strongest": 48, "kinetic_energy_and_motion": "O 85%; stretches Ga–O"}, {"frequency_cm-1": 539, "symmetry": "B2", "area_percent_of_strongest": "<1", "kinetic_energy_and_motion": "O 87%; stretches Ga–O"}, {"frequency_cm-1": 567, "symmetry": "B1", "area_percent_of_strongest": 13, "kinetic_energy_and_motion": "O 87%; stretches Ga–O"}, {"frequency_cm-1": 567, "symmetry": "A2", "area_percent_of_strongest": "<1", "kinetic_energy_and_motion": "O 88%; stretches Ga–O"}, {"frequency_cm-1": 577, "symmetry": "B2", "area_percent_of_strongest": 23, "kinetic_energy_and_motion": "O 88%; stretches Ga–O"}, {"frequency_cm-1": 578, "symmetry": "A1", "area_percent_of_strongest": 7, "kinetic_energy_and_motion": "O 88%; stretches Ga–O"}, {"frequency_cm-1": 584, "symmetry": "A1", "area_percent_of_strongest": "<1", "kinetic_energy_and_motion": "O 87%; stretches Ga–O"}, {"frequency_cm-1": 587, "symmetry": "B2", "area_percent_of_strongest": 3, "kinetic_energy_and_motion": "O 88%; stretches Ga–O"}, {"frequency_cm-1": 592, "symmetry": "A2", "area_percent_of_strongest": 2, "kinetic_energy_and_motion": "O 92%; stretches Ga–O"}, {"frequency_cm-1": 595, "symmetry": "B1", "area_percent_of_strongest": 1, "kinetic_energy_and_motion": "O 92%; stretches Ga–O"}, {"frequency_cm-1": 611, "symmetry": "B1", "area_percent_of_strongest": 4, "kinetic_energy_and_motion": "O 89%; stretches Ga–O"}, {"frequency_cm-1": 616, "symmetry": "A1", "area_percent_of_strongest": 9, "kinetic_energy_and_motion": "O 86%; stretches Ga–O"}, {"frequency_cm-1": 617, "symmetry": "A2", "area_percent_of_strongest": "<1", "kinetic_energy_and_motion": "O 89%; stretches Ga–O"}, {"frequency_cm-1": 628, "symmetry": "B2", "area_percent_of_strongest": 6, "kinetic_energy_and_motion": "O 83%, Ga 17%; stretches Ga–O"}, {"frequency_cm-1": 631, "symmetry": "A1", "area_percent_of_strongest": 40, "kinetic_energy_and_motion": "O 88%; stretches Ga–O"}, {"frequency_cm-1": 643, "symmetry": "A2", "area_percent_of_strongest": 1, "kinetic_energy_and_motion": "O 86%; stretches Ga–O"}, {"frequency_cm-1": 644, "symmetry": "B2", "area_percent_of_strongest": 2, "kinetic_energy_and_motion": "O 91%; stretches Ga–O"}, {"frequency_cm-1": 647, "symmetry": "B1", "area_percent_of_strongest": 4, "kinetic_energy_and_motion": "O 85%, Ga 15%; stretches Ga–O"}, {"frequency_cm-1": 666, "symmetry": "A1", "area_percent_of_strongest": 52, "kinetic_energy_and_motion": "O 91%; stretches Ga–O"}, {"frequency_cm-1": 671, "symmetry": "B2", "area_percent_of_strongest": 15, "kinetic_energy_and_motion": "O 88%; stretches Ga–O"}, {"frequency_cm-1": 678, "symmetry": "A2", "area_percent_of_strongest": "<1", "kinetic_energy_and_motion": "O 94%; stretches Ga–O"}, {"frequency_cm-1": 679, "symmetry": "B1", "area_percent_of_strongest": 11, "kinetic_energy_and_motion": "O 94%; stretches Ga–O"}, {"frequency_cm-1": 690, "symmetry": "B2", "area_percent_of_strongest": 5, "kinetic_energy_and_motion": "O 97%; stretches Ga–O"}, {"frequency_cm-1": 691, "symmetry": "A1", "area_percent_of_strongest": 19, "kinetic_energy_and_motion": "O 90%; stretches Ga–O"}, {"frequency_cm-1": 691, "symmetry": "A1", "area_percent_of_strongest": 18, "kinetic_energy_and_motion": "O 96%; stretches Ga–O"}, {"frequency_cm-1": 717, "symmetry": "B2", "area_percent_of_strongest": 3, "kinetic_energy_and_motion": "O 88%; stretches Ga–O"}, {"frequency_cm-1": 735, "symmetry": "A1", "area_percent_of_strongest": 8, "kinetic_energy_and_motion": "O 95%; stretches Ga–O"}, {"frequency_cm-1": 739, "symmetry": "B2", "area_percent_of_strongest": 1, "kinetic_energy_and_motion": "O 92%; stretches Ga–O"}, {"frequency_cm-1": 748, "symmetry": "B1", "area_percent_of_strongest": 5, "kinetic_energy_and_motion": "O 94%; stretches Ga–O"}, {"frequency_cm-1": 749, "symmetry": "A2", "area_percent_of_strongest": "<1", "kinetic_energy_and_motion": "O 93%; stretches Ga–O"}], "optical_modes_by_where_symmetry_allows_them": {"Raman": "34A2", "Raman and infrared": "40A1 + 33B1 + 40B2"}, "mean_electronic_permittivity": 3.42}, "ground_state": {"method": "r²SCAN", "program": "dft", "energy_above_hull_meV_per_atom": 42, "magnetic_order": "none"}, "notes_on_the_results": {"notes": ["Its lines under 50 cm⁻¹ aren't counted among the strongest, in the shares or in the efficiencies. They lie close to the laser's own line, and their areas go nearly as the inverse square of an unsure frequency. As calculated, and in percent of the strongest line above 50 cm⁻¹, those areas are 65 at 3 and 1 at 48 cm⁻¹.", "The line at 270 cm⁻¹ is 75% as strong as the strongest, so the calculation's error could make them change places.", "In the vibration at 259 cm⁻¹, with the largest move of an atom taken as 0.1 Å, the first-order changes of length include −0.07 to +0.07 Å for Ba–O (2.53 to 2.92 Å long, and changing most at 2.57).", "For the three strongest lines above 50 cm⁻¹, the sites with at least 15% of the kinetic energy are: O2 (28%), O7 (21%) and O9 (16%) in the B1 line at 259 cm⁻¹; O7 (23%), O3 (19%) and Ga4 (18%) in the B1 line at 270 cm⁻¹; O5 (21%) in the B2 line at 248 cm⁻¹. An element's sites are numbered in the structure's order.", "The lowest frequency is too near zero to tell whether the crystal would distort, since for such a vibration a real one under 20 cm⁻¹ can't be told from an imaginary one.", "Polar modes are given at their transverse frequencies, with only the Raman area that is scattered within about 15 cm⁻¹ of those. Their longitudinal and oblique waves scatter at other frequencies, up to 755 cm⁻¹, and are left out of the lines, the total and the shares."]}, "run_times": {"this_property": ["r²SCAN DFPT Γ-point phonons, permittivity and Born charges with their ground state (50 atoms, 16 k-points, further k-points of its own for the field's response): 4.6 min on 16 vCPUs (AMD EPYC).", "r²SCAN DFPT Raman tensors and χ⁽²⁾ with their ground state (50 atoms, 2×2×2 k-mesh, 18-point k-mesh for the density and further k-points of its own for the field's response): 17 min on 16 vCPUs (Intel Xeon).", "Together these used 5.7 vCPU-hours."]}}